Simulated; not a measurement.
{"material": "amorphous SiO₂/largely crystalline HfO₂ with an oxide layer of 75% Th and 25% Sr", "family": "dipole layers between amorphous silica and largely crystalline hafnia", "design": {"dopant": "Sr", "codopant": "Th", "share": 75}, "added_cations_1e14_per_cm2": {"Sr": 1.81, "Th": 5.44}, "method": "Learned potentials made this structure. NEP89 quenched the two films, and PET-MAD relaxed them, and then, with every mass set to 25 u, melted the middle of the stack at 5000 K, held it at 3200 K for 4.5 ps, cooled it to 1400 K in 9 ps and then to 100 K, and relaxed it. r²SCAN at 500 eV (PAW, Γ point, dipole correction) then relaxed it for up to 12 steps, towards 0.12 eV/Å. Atoms tagged 0 stayed where the potentials put them, and those tagged 2 moved as one body. The undoped stacks' and crystalline oxides' values were calculated beforehand in the DFT code, with the same PAW files. A threshold shift is the vacuum step of a blank, which is the same stack with a layer of HfO₂, less this stack's.", "check_against_measurements": "This method missed its check: for six elements, differences between mean shifts were 0.32 V off, where 0.25 was allowed and predicting no change gives 0.44. That supports a large change's direction, and not its size. The other quantities are unchecked. Measured with Sr alone, in other stacks: the most negative of five caps of unknown dose (Kirsch et al., Applied Physics Letters, 2008), whose shifts were 0.25 to 0.6 V in size (Sivasubramani et al., VLSI Symposium 2007). No measured shift was compared for Th.", "limits": "There is no silicon channel, gate metal or fixed charge, and the layer was put at the interface by hand. The potentials have no explicit long-range electrostatics. PET-MAD's energies favour large dipoles more than r²SCAN's do, so it probably exaggerates differences between layers. The slab's free faces can set its gap. The melt's height is fixed by an assumed volume for each oxide, which the added thickness mostly repeats.", "note": "This is one small glass. Its step scatters from glass to glass by 0.6 to 1.2 V, depending on the layer, so only the mean of many is a prediction. A state's shares are as the DFT code divides it among the atoms, and another division would give other shares.", "zero_of_the_shifts": "The blank only adds HfO₂ to HfO₂, which should shift nothing, yet its vacuum step lies 0.26 ± 0.05 V from that of the stack with no layer, for an unknown cause. So the zero of these shifts is unsure by about that much, and those from the blank were mostly more negative than the measured ones.", "threshold_shift_of_all_cells_V": {"mean": -0.555, "standard_error": 0.072, "cells": 128, "mean_from_the_stack_with_no_layer": -0.291}, "r2SCAN": {"vacuum_step_hafnia_less_silica_eV": -0.65, "slab_gap_eV": 3.886, "highest_filled_state_shares": {"O": 0.94, "Si": 0.01, "Hf": 0.04, "Th": 0.01, "Sr": 0.0}, "lowest_empty_state_shares": {"O": 0.38, "Si": 0.0, "Hf": 0.62, "Th": 0.0, "Sr": 0.0}, "threshold_shift_V": -0.975, "largest_force_left_eV_per_angstrom": 0.088, "dopants": {"Sr": {"effective_coordination_number": 4.99, "oxygen_bond_angstrom": 2.506, "share_of_its_oxygens_on_Si": 0.64, "share_of_its_oxygens_on_Hf": 0.18}, "Th": {"effective_coordination_number": 6.04, "oxygen_bond_angstrom": 2.354, "share_of_its_oxygens_on_Si": 0.46, "share_of_its_oxygens_on_Hf": 0.6}}, "Si_O_Si_bridges": 40, "oxygens_on_one_Si": 16, "O_O_bonds": 0}, "structure_from_the_learned_potentials": {"cell_angstrom": [10.5, 10.5, 30.0], "elements": "O Si O O O O O O O O O O O Si Si Si O O Si Si O O O O Si Si O Si Si O Si O Si O O O O Si O Si Si O O O Si O O O O O Si O O O O O O O Si O Si O Si O O Si Si Si Si O O O O Hf O O O Hf O O O Hf O O Hf O O Hf Hf O O Hf O O O O Hf O O O O Hf Hf O Hf O Hf Hf O Hf O O O Hf O O Hf O O Hf O O O Hf Hf O Hf O O O O Hf Hf O O Hf O O O O O Hf O O O O O O O Th O O Th O O Th O O Th O O Th Sr Th Sr O", "tags": "1001100011101111001100100000111001101100011111010110100111100001110011001211212221112211222111111221212222212112122211212211211122122112211122211111111111111111111111", "positions_angstrom": [[8.995, 7.995, 12.567], [8.002, 7.991, 6.36], [7.133, 3.147, 7.731], [7.889, 6.544, 9.842], [0.569, 4.338, 9.991], [8.863, 3.274, 5.823], [6.727, 7.056, 5.974], [1.797, 2.548, 8.81], [0.863, 9.032, 11.633], [7.748, 4.174, 14.104], [1.404, 6.674, 10.727], [3.029, 1.208, 6.896], [9.51, 0.116, 12.319], [2.814, 9.834, 16.222], [0.994, 6.768, 14.262], [6.916, 5.599, 17.003], [7.755, 9.486, 5.698], [6.931, 1.698, 5.474], [4.579, 4.403, 11.498], [2.21, 1.715, 14.397], [6.109, 5.636, 8.106], [7.339, 0.576, 7.835], [0.146, 1.79, 10.751], [2.779, 5.827, 8.712], [5.842, 5.8, 6.519], [6.678, 1.872, 8.602], [9.803, 2.257, 8.279], [6.895, 0.259, 6.276], [4.57, 9.206, 9.975], [2.02, 0.589, 15.6], [2.002, 7.923, 11.576], [10.271, 7.116, 8.491], [10.006, 3.238, 6.96], [3.811, 1.896, 14.216], [4.81, 2.827, 11.175], [5.298, 10.439, 6.278], [5.677, 5.346, 10.665], [5.796, 1.512, 11.305], [10.113, 4.796, 7.406], [2.876, 5.554, 7.112], [8.895, 7.682, 9.15], [6.975, 1.882, 10.183], [10.395, 5.679, 13.76], [5.176, 0.0, 10.821], [9.738, 9.124, 11.705], [9.761, 2.763, 12.975], [8.03, 8.326, 7.945], [3.06, 4.672, 11.001], [1.516, 6.285, 6.527], [2.55, 9.244, 19.703], [10.466, 1.467, 12.359], [4.183, 9.732, 8.444], [6.291, 1.499, 12.815], [0.881, 2.665, 6.311], [4.234, 6.1, 6.388], [9.224, 8.872, 10.171], [7.318, 4.03, 17.221], [3.354, 8.562, 10.903], [1.944, 5.318, 10.049], [3.01, 3.944, 6.919], [10.464, 6.344, 7.068], [6.355, 4.455, 5.704], [4.367, 0.51, 7.482], [2.058, 6.046, 15.277], [1.41, 1.153, 13.048], [6.237, 6.399, 9.559], [2.219, 2.569, 7.23], [7.271, 3.165, 6.118], [0.374, 2.724, 9.509], [5.562, 7.89, 9.728], [9.401, 7.14, 6.061], [5.075, 1.674, 8.384], [7.378, 7.104, 20.89], [9.198, 10.011, 24.098], [0.235, 9.901, 20.381], [6.162, 1.62, 16.102], [5.697, 8.548, 22.704], [9.284, 5.696, 20.448], [2.198, 0.77, 22.518], [2.198, 3.296, 22.706], [7.448, 0.804, 24.474], [7.415, 8.199, 19.246], [1.866, 1.562, 18.677], [2.545, 4.066, 18.92], [7.447, 7.429, 22.994], [3.946, 6.055, 24.465], [2.056, 6.62, 18.661], [2.488, 5.196, 17.123], [2.198, 10.013, 24.099], [3.949, 8.863, 24.525], [9.196, 0.765, 22.515], [5.912, 0.371, 20.407], [7.569, 9.737, 20.718], [9.076, 1.79, 18.71], [0.662, 4.266, 17.188], [1.939, 8.841, 17.159], [7.488, 3.228, 19.179], [3.948, 0.805, 24.469], [2.198, 8.546, 22.707], [4.012, 1.221, 20.444], [5.698, 6.022, 22.513], [2.357, 5.581, 20.454], [3.948, 2.18, 22.998], [9.198, 3.291, 22.709], [5.698, 4.764, 24.094], [7.445, 3.615, 24.524], [3.946, 7.431, 22.996], [0.533, 3.232, 19.006], [7.447, 8.863, 24.521], [3.803, 8.217, 18.528], [3.948, 4.597, 21.106], [0.449, 3.612, 24.524], [7.455, 4.591, 20.698], [5.699, 10.014, 24.098], [9.199, 8.542, 22.706], [0.445, 6.053, 24.474], [9.12, 0.549, 20.323], [4.113, 7.015, 20.28], [9.201, 6.014, 22.513], [2.005, 0.538, 20.382], [2.192, 6.019, 22.515], [3.948, 3.614, 24.524], [5.489, 3.778, 19.165], [7.836, 0.772, 17.015], [0.447, 7.426, 22.999], [0.472, 7.106, 20.851], [5.59, 5.455, 20.42], [3.967, 10.286, 17.318], [0.448, 8.862, 24.526], [7.447, 6.056, 24.466], [6.389, 1.298, 18.656], [2.197, 4.763, 24.097], [7.446, 2.178, 23.0], [0.375, 1.904, 20.817], [6.409, 6.397, 18.406], [0.448, 2.177, 22.998], [5.698, 3.297, 22.704], [5.552, 9.139, 19.215], [3.842, 3.804, 16.533], [0.182, 7.97, 14.949], [5.7, 0.771, 22.517], [9.198, 4.762, 24.098], [0.446, 0.802, 24.47], [7.424, 1.851, 20.879], [9.109, 7.042, 18.951], [4.741, 4.827, 13.058], [3.578, 9.004, 15.039], [3.937, 6.878, 16.993], [2.167, 7.29, 13.099], [4.135, 2.22, 18.051], [9.092, 1.771, 15.957], [6.145, 7.939, 14.098], [8.398, 7.923, 14.773], [9.245, 4.254, 19.028], [5.827, 5.527, 15.77], [0.435, 8.335, 18.78], [8.168, 6.447, 16.412], [8.699, 9.694, 18.458], [9.811, 3.682, 15.214], [7.625, 9.719, 15.814], [0.593, 4.567, 20.566], [5.775, 3.321, 14.668], [5.529, 10.353, 14.423], [4.34, 6.879, 14.674], [8.876, 4.916, 12.033], [1.394, 3.018, 14.85]]}, "structure_after_r2SCAN": {"cell_angstrom": [10.5, 10.5, 30.0], "elements": "O Si O O O O O O O O O O O Si Si Si O O Si Si O O O O Si Si O Si Si O Si O Si O O O O Si O Si Si O O O Si O O O O O Si O O O O O O O Si O Si O Si O O Si Si Si Si O O O O Hf O O O Hf O O O Hf O O Hf O O Hf Hf O O Hf O O O O Hf O O O O Hf Hf O Hf O Hf Hf O Hf O O O Hf O O Hf O O Hf O O O Hf Hf O Hf O O O O Hf Hf O O Hf O O O O O Hf O O O O O O O Th O O Th O O Th O O Th O O Th Sr Th Sr O", "tags": "1001100011101111001100100000111001101100011111010110100111100001110011001211212221112211222111111221212222212112122211212211211122122112211122211111111111111111111111", "positions_angstrom": [[9.16, 7.86, 12.432], [8.002, 7.991, 6.36], [7.133, 3.147, 7.731], [7.905, 6.525, 9.829], [0.566, 4.287, 10.008], [8.863, 3.274, 5.823], [6.727, 7.056, 5.974], [1.797, 2.548, 8.81], [0.927, 9.034, 11.468], [7.897, 4.118, 13.896], [1.404, 6.632, 10.694], [3.029, 1.208, 6.896], [9.577, 0.038, 12.314], [3.003, 9.676, 16.021], [1.085, 6.682, 14.172], [7.164, 5.388, 16.781], [7.755, 9.486, 5.698], [6.931, 1.698, 5.474], [4.593, 4.332, 11.447], [2.368, 1.598, 14.27], [6.109, 5.636, 8.106], [7.339, 0.576, 7.835], [0.211, 1.649, 10.685], [2.779, 5.827, 8.712], [5.842, 5.8, 6.519], [6.678, 1.872, 8.602], [9.803, 2.257, 8.279], [6.895, 0.259, 6.276], [4.608, 9.18, 9.951], [2.194, 0.462, 15.479], [2.034, 7.896, 11.503], [10.271, 7.116, 8.491], [10.006, 3.238, 6.96], [3.964, 1.744, 14.053], [4.837, 2.763, 11.111], [5.298, 10.439, 6.278], [5.656, 5.318, 10.624], [5.846, 1.474, 11.268], [10.113, 4.796, 7.406], [2.876, 5.554, 7.112], [8.895, 7.682, 9.15], [7.025, 1.872, 10.161], [10.496, 5.591, 13.65], [5.236, -0.038, 10.797], [9.808, 9.083, 11.632], [9.916, 2.692, 12.874], [8.03, 8.326, 7.945], [3.065, 4.605, 10.976], [1.516, 6.285, 6.527], [2.753, 9.029, 19.47], [10.576, 1.358, 12.308], [4.183, 9.732, 8.444], [6.427, 1.475, 12.738], [0.881, 2.665, 6.311], [4.234, 6.1, 6.388], [9.208, 8.914, 10.121], [7.438, 3.784, 16.952], [3.406, 8.504, 10.852], [1.951, 5.273, 10.041], [3.01, 3.944, 6.919], [10.464, 6.344, 7.068], [6.355, 4.455, 5.704], [4.367, 0.51, 7.482], [2.17, 5.926, 15.127], [1.53, 1.017, 12.945], [6.255, 6.383, 9.558], [2.219, 2.569, 7.23], [7.271, 3.165, 6.118], [0.379, 2.672, 9.51], [5.609, 7.883, 9.694], [9.401, 7.14, 6.061], [5.075, 1.674, 8.384], [7.569, 6.855, 20.646], [9.394, 9.752, 23.843], [0.443, 9.676, 20.147], [6.326, 1.417, 15.899], [5.893, 8.289, 22.45], [9.465, 5.459, 20.194], [2.394, 0.512, 22.263], [2.394, 3.037, 22.451], [7.644, 0.546, 24.219], [7.623, 7.986, 19.029], [2.066, 1.346, 18.442], [2.746, 3.84, 18.67], [7.643, 7.17, 22.74], [4.142, 5.797, 24.211], [2.241, 6.405, 18.414], [2.667, 4.982, 16.899], [2.394, 9.754, 23.844], [4.145, 8.604, 24.271], [9.392, 0.506, 22.26], [6.103, 0.128, 20.158], [7.757, 9.499, 20.495], [9.274, 1.568, 18.464], [0.831, 4.078, 17.0], [2.154, 8.638, 16.928], [7.669, 2.993, 18.951], [4.144, 0.546, 24.214], [2.394, 8.287, 22.452], [4.212, 1.006, 20.202], [5.894, 5.763, 22.258], [2.547, 5.338, 20.204], [4.143, 1.922, 22.744], [9.393, 3.032, 22.455], [5.894, 4.506, 23.84], [7.64, 3.356, 24.27], [4.142, 7.173, 22.741], [0.703, 3.0, 18.769], [7.642, 8.604, 24.266], [4.002, 8.013, 18.293], [4.136, 4.36, 20.871], [0.645, 3.353, 24.27], [7.639, 4.347, 20.459], [5.894, 9.755, 23.843], [9.395, 8.283, 22.452], [0.641, 5.794, 24.22], [9.315, 0.304, 20.074], [4.296, 6.773, 20.041], [9.397, 5.756, 22.259], [2.201, 0.317, 20.14], [2.388, 5.761, 22.261], [4.144, 3.356, 24.269], [5.68, 3.554, 18.93], [8.014, 0.555, 16.776], [0.643, 7.167, 22.745], [0.674, 6.858, 20.599], [5.774, 5.216, 20.184], [4.183, 10.078, 17.099], [0.644, 8.603, 24.271], [7.643, 5.797, 24.211], [6.572, 1.065, 18.426], [2.393, 4.505, 23.843], [7.642, 1.919, 22.745], [0.563, 1.671, 20.572], [6.65, 6.184, 18.158], [0.644, 1.918, 22.744], [5.893, 3.038, 22.449], [5.75, 8.897, 18.986], [4.091, 3.661, 16.305], [0.242, 7.848, 14.881], [5.896, 0.512, 22.262], [9.394, 4.504, 23.843], [0.641, 0.544, 24.215], [7.624, 1.612, 20.627], [9.308, 6.826, 18.728], [4.79, 4.715, 13.001], [3.739, 8.893, 14.796], [4.141, 6.674, 16.766], [2.202, 7.269, 13.012], [4.319, 2.019, 17.821], [9.209, 1.602, 15.7], [6.274, 7.806, 13.836], [8.467, 7.616, 14.592], [9.405, 4.032, 18.764], [6.106, 5.481, 15.53], [0.635, 8.113, 18.552], [8.532, 6.076, 16.224], [8.922, 9.478, 18.26], [9.932, 3.584, 15.074], [7.76, 9.443, 15.67], [0.773, 4.325, 20.309], [5.972, 3.193, 14.549], [5.705, 10.199, 14.233], [4.482, 6.749, 14.495], [9.048, 4.817, 11.891], [1.56, 2.907, 14.72]]}, "run_times": ["melt and quench of 2 cells with the learned potential PET-MAD, 64 runs (166 atoms): 2,112 to 5,669 s each on 4 vCPUs (AMD EPYC, Intel Xeon).", "r²SCAN relaxation, 128 runs (166 atoms): 172 to 1,540 s each on 16 vCPUs (AMD EPYC, Intel Xeon).", "HSE06 single point, 4 runs (166 atoms): 456 to 964 s each on 16 vCPUs (AMD EPYC, Intel Xeon)."]}